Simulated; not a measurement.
{"material": "amorphous SiO₂/largely crystalline HfO₂ with an oxide layer of 75% Hg and 25% Ta", "family": "dipole layers between amorphous silica and largely crystalline hafnia", "design": {"dopant": "Hg", "codopant": "Ta", "share": 25}, "added_cations_1e14_per_cm2": {"Hg": 5.44, "Ta": 1.81}, "method": "Learned potentials made this structure. NEP89 quenched the two films, and PET-MAD relaxed them, and then, with every mass set to 25 u, melted the middle of the stack at 5000 K, held it at 3200 K for 4.5 ps, cooled it to 1400 K in 9 ps and then to 100 K, and relaxed it. r²SCAN at 500 eV (PAW, Γ point, dipole correction) then relaxed it for up to 12 steps, towards 0.12 eV/Å. Atoms tagged 0 stayed where the potentials put them, and those tagged 2 moved as one body. The undoped stacks' and crystalline oxides' values were calculated beforehand in the DFT code, with the same PAW files. A threshold shift is the vacuum step of a blank, which is the same stack with a layer of HfO₂, less this stack's.", "check_against_measurements": "This method missed its check: for six elements, differences between mean shifts were 0.32 V off, where 0.25 was allowed and predicting no change gives 0.44. That supports a large change's direction, and not its size. The other quantities are unchecked. No measured shift was compared for Hg.", "limits": "There is no silicon channel, gate metal or fixed charge, and the layer was put at the interface by hand. The potentials have no explicit long-range electrostatics. PET-MAD's energies favour large dipoles more than r²SCAN's do, so it probably exaggerates differences between layers. The slab's free faces can set its gap. The melt's height is fixed by an assumed volume for each oxide, which the added thickness mostly repeats.", "note": "This is one small glass. Its step scatters from glass to glass by 0.6 to 1.2 V, depending on the layer, so only the mean of many is a prediction. A state's shares are as the DFT code divides it among the atoms, and another division would give other shares.", "zero_of_the_shifts": "The blank only adds HfO₂ to HfO₂, which should shift nothing, yet its vacuum step lies 0.26 ± 0.05 V from that of the stack with no layer, for an unknown cause. So the zero of these shifts is unsure by about that much, and those from the blank were mostly more negative than the measured ones.", "left_out_of_the_mean_because": "the gap was under 0.2 eV", "r2SCAN": {"vacuum_step_hafnia_less_silica_eV": -1.611, "slab_gap_eV": 0.044, "highest_filled_state_shares": {"Si": 0.02, "O": 0.83, "Hf": 0.01, "Hg": 0.14, "Ta": 0.0}, "lowest_empty_state_shares": {"Si": 0.0, "O": 0.95, "Hf": 0.03, "Hg": 0.01, "Ta": 0.0}, "threshold_shift_V": 0.006, "largest_force_left_eV_per_angstrom": 0.119, "dopants": {"Hg": {"effective_coordination_number": 1.61, "oxygen_bond_angstrom": 2.102, "share_of_its_oxygens_on_Si": 0.5, "share_of_its_oxygens_on_Hf": 0.5}, "Ta": {"effective_coordination_number": 5.55, "oxygen_bond_angstrom": 1.964, "share_of_its_oxygens_on_Si": 0.08, "share_of_its_oxygens_on_Hf": 0.92}}, "Si_O_Si_bridges": 43, "oxygens_on_one_Si": 10, "O_O_bonds": 1}, "structure_from_the_learned_potentials": {"cell_angstrom": [10.5, 10.5, 30.0], "elements": "Si Si O O Si O O Si O Si Si Si O O O O Si Si O O O O Si O O O O O Si O Si O O O O O Si O Si O Si O O O O O O O O O Si O Si Si Si Si O Si O O O O O Si Si O O O O O O Si O Hf O Hf O O O O O O O O O Hf O Hf Hf O O O O O O Hf Hf O Hf Hf O O O O O O Hf Hf O Hf Hf Hf O O Hf O Hf O O Hf O Hf O O Hf Hf O Hf O O O O O O Hf O O O O Hf O Hf O O O Hg O Hg Hg Hg O Ta Hg O O O Ta O O O O Hg O", "tags": "0110000100011010001011010101101001010110101110000001011100011110110101012221211111212112122112121111211222211121222122222222121122211122112211111111111111111111111", "positions_angstrom": [[4.136, 7.156, 6.652], [7.477, 10.328, 13.271], [7.558, 2.319, 11.203], [8.192, 3.64, 8.97], [0.783, 10.255, 6.304], [3.46, 0.611, 9.336], [5.888, 6.121, 8.87], [3.98, 6.412, 11.906], [10.328, 5.417, 8.249], [1.398, 2.364, 6.797], [1.23, 7.497, 6.223], [6.364, 3.451, 14.996], [8.749, 6.617, 13.127], [1.045, 3.868, 6.373], [2.61, 2.768, 10.413], [9.166, 0.664, 9.169], [3.33, 0.616, 7.728], [4.938, 7.411, 9.267], [5.074, 6.311, 13.068], [4.761, 0.127, 7.189], [6.112, 2.983, 13.411], [9.906, 5.467, 15.178], [5.347, 4.935, 7.848], [3.22, 0.544, 11.93], [4.253, 4.158, 8.758], [6.946, 9.543, 14.575], [7.31, 9.97, 7.405], [1.149, 6.435, 10.319], [9.1, 7.86, 12.107], [4.71, 5.647, 6.533], [8.518, 3.426, 10.53], [0.608, 2.029, 8.178], [0.932, 1.259, 5.668], [1.033, 0.688, 10.417], [3.703, 7.352, 8.211], [3.736, 4.979, 11.202], [5.804, 9.42, 7.473], [5.091, 2.717, 10.997], [9.677, 5.275, 13.629], [8.168, 1.87, 7.023], [10.452, 1.556, 9.589], [9.794, 10.191, 6.9], [8.544, 1.047, 13.514], [6.232, 0.526, 12.45], [2.593, 7.005, 12.485], [0.265, 6.257, 5.78], [1.03, 7.616, 7.852], [5.348, 8.243, 6.405], [2.071, 10.156, 7.322], [5.714, 8.797, 8.977], [7.937, 3.423, 7.397], [10.018, 2.793, 10.531], [8.584, 0.428, 7.647], [2.594, 1.132, 10.597], [3.951, 3.658, 10.301], [1.113, 6.707, 11.922], [6.418, 3.913, 7.22], [10.377, 4.962, 6.686], [2.784, 7.264, 5.795], [4.494, 7.452, 10.787], [0.219, 8.051, 12.211], [8.342, 4.836, 11.24], [9.176, 3.713, 13.421], [0.256, 6.779, 9.017], [6.196, 2.106, 12.032], [8.787, 7.254, 10.575], [2.973, 2.084, 7.099], [9.559, 7.855, 9.486], [0.846, 8.879, 5.453], [0.518, 5.443, 12.715], [8.918, 4.305, 6.442], [9.011, 2.373, 14.339], [3.596, 0.4, 24.483], [10.215, 7.397, 23.02], [6.082, 2.148, 22.72], [8.452, 5.711, 20.354], [6.079, 5.647, 22.727], [4.752, 7.4, 20.82], [4.768, 0.399, 20.917], [7.432, 1.899, 18.538], [10.032, 9.152, 19.013], [0.31, 0.596, 17.453], [0.83, 9.146, 22.727], [8.252, 0.196, 16.592], [0.828, 5.648, 22.733], [9.363, 5.922, 17.063], [10.19, 2.017, 15.334], [2.302, 2.148, 24.112], [0.789, 7.467, 19.251], [8.844, 3.896, 24.488], [8.805, 2.153, 22.524], [4.808, 9.231, 18.952], [7.445, 0.429, 20.676], [3.558, 2.155, 22.528], [4.838, 5.765, 18.825], [10.215, 3.898, 23.017], [3.424, 9.128, 20.412], [4.664, 1.912, 18.867], [0.697, 3.896, 19.25], [8.355, 2.326, 20.416], [6.08, 9.147, 22.724], [2.277, 7.377, 20.6], [9.917, 3.913, 20.866], [3.556, 9.146, 22.531], [3.593, 3.897, 24.486], [8.802, 5.647, 22.531], [2.301, 5.646, 24.116], [8.594, 9.166, 20.388], [9.906, 2.001, 19.166], [6.003, 0.442, 19.229], [2.301, 9.146, 24.115], [9.163, 1.894, 17.207], [8.844, 0.4, 24.478], [8.842, 7.397, 24.49], [7.55, 9.146, 24.112], [9.949, 7.462, 20.912], [10.218, 0.398, 23.011], [6.403, 3.896, 24.538], [3.553, 5.647, 22.53], [7.552, 2.148, 24.108], [3.592, 7.397, 24.485], [4.968, 0.398, 23.013], [6.405, 0.399, 24.538], [1.153, 3.896, 24.544], [3.445, 5.568, 20.371], [7.55, 5.646, 24.115], [7.387, 7.474, 20.524], [3.383, 2.216, 20.416], [1.155, 0.398, 24.538], [1.152, 7.4, 24.547], [6.402, 7.398, 24.54], [10.083, 0.252, 20.905], [1.966, 9.266, 18.889], [0.558, 7.097, 17.202], [4.964, 3.897, 23.012], [8.804, 9.144, 22.53], [2.162, 3.901, 20.709], [2.249, 0.395, 20.71], [0.83, 2.149, 22.724], [4.965, 7.395, 23.014], [4.627, 3.886, 20.915], [6.024, 7.453, 18.928], [5.918, 7.926, 16.872], [2.019, 5.505, 18.824], [1.829, 2.108, 18.98], [6.725, 5.447, 12.258], [9.841, 3.903, 17.47], [5.337, 3.892, 17.923], [2.169, 10.273, 13.487], [4.819, 6.09, 15.53], [7.662, 6.142, 18.344], [7.428, 9.019, 16.4], [1.032, 10.293, 15.721], [6.63, 5.05, 15.018], [10.038, 5.771, 19.095], [8.687, 7.749, 16.22], [0.813, 0.353, 19.356], [5.224, 2.966, 15.996], [7.306, 9.264, 18.581], [7.397, 4.037, 20.365], [7.803, 2.732, 15.43], [2.45, 6.521, 16.42], [8.272, 9.198, 12.382]]}, "structure_after_r2SCAN": {"cell_angstrom": [10.5, 10.5, 30.0], "elements": "Si Si O O Si O O Si O Si Si Si O O O O Si Si O O O O Si O O O O O Si O Si O O O O O Si O Si O Si O O O O O O O O O Si O Si Si Si Si O Si O O O O O Si Si O O O O O O Si O Hf O Hf O O O O O O O O O Hf O Hf Hf O O O O O O Hf Hf O Hf Hf O O O O O O Hf Hf O Hf Hf Hf O O Hf O Hf O O Hf O Hf O O Hf Hf O Hf O O O O O O Hf O O O O Hf O Hf O O O Hg O Hg Hg Hg O Ta Hg O O O Ta O O O O Hg O", "tags": "0110000100011010001011010101101001010110101110000001011100011110110101012221211111212112122112121111211222211121222122222222121122211122112211111111111111111111111", "positions_angstrom": [[4.136, 7.156, 6.652], [7.599, 10.556, 13.325], [7.602, 2.549, 11.32], [8.192, 3.64, 8.97], [0.783, 10.255, 6.304], [3.46, 0.611, 9.336], [5.888, 6.121, 8.87], [3.998, 6.422, 11.883], [10.328, 5.417, 8.249], [1.398, 2.364, 6.797], [1.23, 7.497, 6.223], [6.432, 3.687, 15.049], [8.77, 6.827, 13.142], [1.045, 3.868, 6.373], [2.63, 2.764, 10.422], [9.166, 0.664, 9.169], [3.33, 0.616, 7.728], [4.938, 7.411, 9.267], [5.165, 6.278, 12.979], [4.761, 0.127, 7.189], [6.139, 3.158, 13.506], [9.911, 5.744, 15.256], [5.347, 4.935, 7.848], [3.256, 0.535, 11.911], [4.253, 4.158, 8.758], [7.099, 9.81, 14.676], [7.31, 9.97, 7.405], [1.128, 6.461, 10.345], [9.17, 8.063, 12.119], [4.71, 5.647, 6.533], [8.599, 3.523, 10.514], [0.608, 2.029, 8.178], [0.932, 1.259, 5.668], [1.035, 0.689, 10.423], [3.703, 7.352, 8.211], [3.668, 5.018, 11.175], [5.804, 9.42, 7.473], [5.111, 2.826, 11.071], [9.685, 5.52, 13.702], [8.168, 1.87, 7.023], [10.459, 1.552, 9.585], [9.794, 10.191, 6.9], [8.648, 1.28, 13.59], [6.323, 0.71, 12.536], [2.646, 7.063, 12.494], [0.265, 6.257, 5.78], [1.03, 7.616, 7.852], [5.348, 8.243, 6.405], [2.071, 10.156, 7.322], [5.714, 8.797, 8.977], [7.937, 3.423, 7.397], [10.054, 2.812, 10.52], [8.584, 0.428, 7.647], [2.598, 1.129, 10.592], [3.945, 3.684, 10.307], [1.153, 6.814, 11.931], [6.418, 3.913, 7.22], [10.377, 4.962, 6.686], [2.784, 7.264, 5.795], [4.506, 7.478, 10.785], [0.292, 8.189, 12.182], [8.53, 4.995, 11.15], [9.152, 3.977, 13.492], [0.256, 6.779, 9.017], [6.233, 2.289, 12.115], [8.746, 7.505, 10.602], [2.973, 2.084, 7.099], [9.568, 7.885, 9.458], [0.846, 8.879, 5.453], [0.545, 5.62, 12.82], [8.918, 4.305, 6.442], [9.056, 2.628, 14.397], [3.804, 0.766, 24.569], [10.423, 7.764, 23.105], [6.29, 2.514, 22.805], [8.68, 6.092, 20.459], [6.287, 6.013, 22.812], [4.933, 7.749, 20.869], [4.938, 0.771, 20.982], [7.666, 2.232, 18.659], [10.233, 9.537, 19.124], [0.524, 0.949, 17.504], [1.038, 9.512, 22.813], [8.391, 0.532, 16.725], [1.036, 6.014, 22.818], [9.532, 6.281, 17.137], [10.277, 2.339, 15.374], [2.51, 2.515, 24.197], [0.983, 7.837, 19.314], [9.052, 4.263, 24.574], [9.013, 2.519, 22.61], [5.009, 9.589, 19.042], [7.611, 0.762, 20.78], [3.766, 2.521, 22.613], [5.021, 6.089, 18.906], [10.423, 4.264, 23.102], [3.612, 9.498, 20.485], [4.884, 2.287, 18.938], [0.897, 4.26, 19.253], [8.618, 2.6, 20.518], [6.288, 9.513, 22.81], [2.454, 7.744, 20.682], [10.184, 4.261, 20.921], [3.764, 9.512, 22.616], [3.801, 4.263, 24.572], [9.01, 6.013, 22.617], [2.509, 6.012, 24.202], [8.77, 9.514, 20.496], [10.137, 2.355, 19.208], [6.198, 0.802, 19.306], [2.509, 9.512, 24.2], [9.371, 2.229, 17.246], [9.052, 0.766, 24.564], [9.05, 7.764, 24.575], [7.758, 9.512, 24.198], [10.138, 7.809, 20.973], [10.426, 0.764, 23.097], [6.611, 4.262, 24.623], [3.761, 6.013, 22.615], [7.76, 2.515, 24.194], [3.801, 7.763, 24.57], [5.176, 0.764, 23.099], [6.613, 0.766, 24.623], [1.361, 4.262, 24.629], [3.619, 5.992, 20.44], [7.758, 6.012, 24.2], [7.571, 7.824, 20.638], [3.596, 2.504, 20.463], [1.363, 0.765, 24.623], [1.36, 7.766, 24.633], [6.61, 7.764, 24.626], [10.229, 0.687, 20.972], [2.167, 9.618, 18.956], [0.748, 7.428, 17.273], [5.172, 4.263, 23.098], [9.012, 9.51, 22.615], [2.465, 4.265, 20.832], [2.412, 0.751, 20.776], [1.038, 2.516, 22.81], [5.173, 7.762, 23.099], [4.817, 4.246, 20.958], [6.218, 7.797, 19.032], [6.11, 8.236, 16.981], [2.218, 5.857, 18.917], [2.054, 2.494, 19.057], [6.84, 5.58, 12.067], [10.113, 4.245, 17.556], [5.267, 4.401, 17.745], [2.25, 10.384, 13.528], [4.93, 6.416, 15.433], [7.852, 6.469, 18.467], [7.591, 9.336, 16.492], [1.172, 10.488, 15.791], [6.711, 5.278, 15.087], [10.235, 6.128, 19.163], [8.89, 8.106, 16.329], [0.98, 0.712, 19.419], [5.278, 3.219, 16.075], [7.504, 9.591, 18.687], [7.679, 4.349, 20.579], [7.861, 2.96, 15.513], [2.593, 7.015, 16.312], [8.396, 9.422, 12.46]]}, "run_times": ["melt and quench of 2 cells with the learned potential PET-MAD, 64 runs (163 atoms): 2,090 to 4,747 s each on 4 vCPUs (AMD EPYC, Intel Xeon).", "r²SCAN relaxation, 121 runs (163 atoms): 178 to 1,068 s each on 16 vCPUs (AMD EPYC, Intel Xeon).", "HSE06 single point, 3 runs (163 atoms): 569 to 988 s each on 16 vCPUs (AMD EPYC, Intel Xeon)."]}